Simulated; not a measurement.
{"formula": "CsFe2Cl6", "space_group": "C2", "property": "electric field gradients and quadrupole couplings", "method": {"name": "r²SCAN+U+rVV10 (U = 2.5 eV on Fe)", "program": "dft", "known_error": "In our tests on 74 crystals, none a known magnet or with a U, 83 quadrupole couplings lay typically 10% from the measured ones, but small ones can be far off, and in four salts with nearly degenerate d orbitals Fe's Mössbauer splittings were mostly 1.6 to 3 times too large."}, "notes": ["The gradients are for atoms at rest. Vzz is the tensor's principal value of largest size. A coupling is the size of eQVzz/h, for the isotope's tabulated quadrupole moment Q (Stone, IAEA, INDC(NDS)-0833, 2021). A site's number counts its element's sites in the structure's order.", "The gradients are those of the magnetic state, whose order, uneven filling of the orbitals or slight distortion can give a site a gradient or an asymmetry that the structure's symmetry forbids. Where it makes a site's atoms differ, the largest is given. An NQR line leaves out the hyperfine field of that order, which would split it.", "The remaining notes are on the crystal's structure and ground state.", "In our tests on five chlorides and bromides, the gap in r²SCAN with a U was up to 1.5 eV too narrow.", "r²SCAN+U+rVV10 can choose the wrong magnetic order, or give one to a crystal that really has none.", "With a U, an order of the d orbitals can distort a crystal far more than it really does."], "caution": "Some of these results are doubtful; see the notes after them.", "structure": {"cell": {"a": 12.925, "b": 14.975, "c": 6.102, "beta": 99.41}, "sites": [["Cs", "2a", 0, 0, 0], ["Cs", "2b", 0, 0.2713, 0.5], ["Fe", "4c", 0.1861, 0.7081, 0.9089], ["Fe", "4c", 0.1926, 0.5539, 0.3946], ["Cl", "4c", 0.1052, 0.4389, 0.2337], ["Cl", "4c", 0.1184, 0.8266, 0.7382], ["Cl", "4c", 0.1277, 0.5808, 0.7402], ["Cl", "4c", 0.1318, 0.0614, 0.5373], ["Cl", "4c", 0.1346, 0.6996, 0.2424], ["Cl", "4c", 0.1412, 0.2097, 0.0436]], "relaxed_in": "r²SCAN+U+rVV10 (U = 2.5 eV on Fe)", "starting_structure": "a calculated one from the Alexandria database"}, "values": {"sites": {"Cs1": {"Vzz_1e21_V_per_m2": -4.26, "asymmetry": 0.73, "isotope": "133Cs", "quadrupole_coupling_size_MHz": 0.353, "highest_NQR_line_MHz": 0.071}, "Cs2": {"Vzz_1e21_V_per_m2": 5.93, "asymmetry": 0.63, "isotope": "133Cs", "quadrupole_coupling_size_MHz": 0.492, "highest_NQR_line_MHz": 0.101}, "Fe1": {"Vzz_1e21_V_per_m2": -3.42, "asymmetry": 0.91}, "Fe2": {"Vzz_1e21_V_per_m2": 12.1, "asymmetry": 0.21}, "Cl1": {"Vzz_1e21_V_per_m2": 8.98, "asymmetry": 0.15, "Vzz_axis": "towards a neighbouring Fe", "isotope": "35Cl", "quadrupole_coupling_size_MHz": 17.7, "highest_NQR_line_MHz": 8.9}, "Cl2": {"Vzz_1e21_V_per_m2": 9.81, "asymmetry": 0.17, "Vzz_axis": "towards a neighbouring Fe", "isotope": "35Cl", "quadrupole_coupling_size_MHz": 19.4, "highest_NQR_line_MHz": 9.74}, "Cl3": {"Vzz_1e21_V_per_m2": 9.79, "asymmetry": 0.77, "Vzz_axis": "at 18° to its shortest bond (to Fe)", "isotope": "35Cl", "quadrupole_coupling_size_MHz": 19.3, "highest_NQR_line_MHz": 10.6}, "Cl4": {"Vzz_1e21_V_per_m2": 7.54, "asymmetry": 0.17, "Vzz_axis": "towards a neighbouring Fe", "isotope": "35Cl", "quadrupole_coupling_size_MHz": 14.9, "highest_NQR_line_MHz": 7.48}, "Cl5": {"Vzz_1e21_V_per_m2": 8.46, "asymmetry": 0.87, "Vzz_axis": "at 20° to its shortest bond (to Fe)", "isotope": "35Cl", "quadrupole_coupling_size_MHz": 16.7, "highest_NQR_line_MHz": 9.35}, "Cl6": {"Vzz_1e21_V_per_m2": 10.1, "asymmetry": 0.14, "Vzz_axis": "towards a neighbouring Fe", "isotope": "35Cl", "quadrupole_coupling_size_MHz": 20.0, "highest_NQR_line_MHz": 10.0}}}, "ground_state": {"method": "r²SCAN+U+rVV10", "program": "dft", "energy_above_hull_meV_per_atom": 105, "magnetic_order": "antiferromagnetic"}, "notes_on_the_results": {"notes": ["By Löwdin's projections, Cl2's p orbital along the axis of Vzz holds 1.72 electrons, and the two across it 1.88 each on average; Cl3's p orbital along the axis of Vzz holds 1.75 electrons, and the two across it 1.89 each on average; Cl6's p orbital along the axis of Vzz holds 1.73 electrons, and the two across it 1.88 each on average. These counts move charge from anions to cations, so they compare only between sites with like neighbours, and to about 0.03 electron. In our tests an imbalance of under 0.2 electron followed the gradient poorly.", "Where the asymmetry is near 1, Vzz's sign and axis say little.", "The remaining notes are on the crystal's structure and ground state.", "The crystal's relaxation began in space group C2/c with 18 atoms in the primitive cell, and didn't keep that symmetry.", "The electrons with a U may settle in several states, and this is the lowest that a search found in this cell."]}, "run_times": {"this_property": ["r²SCAN+U+rVV10 single point with electric field gradients (36 atoms, 40 k-points, spin-polarised): 3.4 min on 16 vCPUs (AMD EPYC).", "r²SCAN+U+rVV10 single point (36 atoms, 40 k-points, spin-polarised): 8.0 min on 16 vCPUs (Intel Xeon).", "Together these used 3.0 vCPU-hours."]}}